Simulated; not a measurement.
{"step": "Si(CH3)3(OCH(CH2N(CH3)2)(CH3))* → dmap* + Si(CH3)3*", "abbreviations": {"dmap": "1-dimethylamino-2-propoxide, C5H12NO"}, "face": "Ni(111)", "about": "Part of a network of reactions for the thermal atomic layer deposition of Ni on itself. The slab was cut from the crystal at rev-vdW-DF2's lattice (a = 3.497 Å), and is 6.1 Å thick, with its lowest 50% of atoms held. It's a magnet in rev-vdW-DF2, with up to 0.7 μB on an atom, and the learned potentials that proposed its structures take no spin. In rev-vdW-DF2's tests of this slab with Cl, CO and an adatom, a finer k-mesh than the energies' moved an energy of adsorption by up to 0.01 eV (0.8%), a wider cell (where the site was the same) by 0.007 eV (0.4%), and more held layers by 0.01 eV (0.6%), where the percentages are of those energies' mean size. r²SCAN+rVV10 makes the clean slab a stronger magnet than rev-vdW-DF2 does (0.81 μB an atom against 0.65), and can stand apart on it: counted from CH₄ and H₂, it puts a C atom 0.48 eV higher, against at most 0.13 on the pure metals without spin.", "method": "Plane-wave PAW DFT in our DFT code. rev-vdW-DF2 made the structures and vibrations, from starts that learned potentials proposed, and r²SCAN+rVV10, optB88-vdW and RPBE are single points on those structures. optB88-vdW is close kin to rev-vdW-DF2, so their agreement shows little, and RPBE has no dispersion, so it binds large fragments too weakly. A star marks what is adsorbed. Each fragment is alone in its cell on a clean face, where a film that grows is crowded and rough. Energies are electronic, with no zero-point energy unless they say so. The slab is Ni100, with its lowest 50 atoms held, in a cell of 1.32 nm² by 25 Å, with a dipole correction. Its k-mesh is 2×2 shifted for structures and 2×2 shifted for energies, which are extrapolated from a Gaussian smearing of 0.2 eV. Each energy had a search for lower electronic states. rev-vdW-DF2's also tested for a magnet, and the other methods have spin only where it found one. Wavenumbers are with the slab held still, so by the reduced mass the stretch of a bond to one of its atoms is too low, by up to about half where that atom is much the lighter. Reactants and products are each at their lowest found, and apart, from runs that aren't among those timed here. For a metal complex that any cycle doses, a whole silane, H2, O2, O3 and N2O, that is only among the forms in which it lands from the gas. Free molecules and solids were relaxed in rev-vdW-DF2 too, in cells and meshes of their own, and each method has one cutoff for them and the slab. Atoms count as bonded within 1.22 times the sum of their covalent radii plus 0.1 Å, and hollows of different stacking aren't told apart.", "search": "The learned potential PET-MAD began 36 scans and 80 guesses with the bonds half made, and refined the lowest, which it also tried at 24 other places. Another learned potential climbed from 32 copies of the lowest tops. DFT tried 3 of the lowest paths, and a lower one may exist. Moves between sites and conformers are taken to be faster than the step. One calculator jumped between all these structures, which is the likely cause of any warning on its trajectory's energy.", "known_errors": ["Against 15 barriers of small molecules on Ru, Rh, Ir and NiAl, derived from measurements (three are those of functionals that match molecular beams, one of them RPBE), the mean absolute error was 0.41 eV (46% of the mean size) in rev-vdW-DF2, 0.50 (55%) in r²SCAN+rVV10, 0.35 (39%) in optB88-vdW and 0.16 (18%) in RPBE. On average rev-vdW-DF2 put the 7 from the gas 0.56 eV (77%) too low, the 5 splittings on the surface 0.29 eV (31%) too low and the 3 recombinations 0.28 eV (22%) too high. In rev-vdW-DF2, 29 differences between them of over 0.2 eV (0.87 on average) were 58% off, and 86% had the right sign. So rev-vdW-DF2 missed our pass mark (0.2 eV and 25%, with differences under 50% off and 85% right in sign). RPBE met it. Trends between faces are barely tested. No measured case had a halogen, a precursor or a large ligand, or was on Mo or a silicide.", "A random 162 steps were searched again on PET-MAD alone, about three times as hard and from another seed. In rev-vdW-DF2 its top was over 0.1 eV lower (about 14% of a typical barrier) in 24, and that much higher in 11. Only 10 of the lower ones were converged saddles that lead to the products, and those were at most 0.5 eV lower.", "As a test of the program alone, VASP made r²SCAN+rVV10 single points on the same structures for 1099 steps of smaller fragments without spin. Its barriers differed from our DFT code's by a mean 0.004 eV (0.6% of their mean size), and by at most 0.03."], "outcome": "The top is a saddle that was converged on DFT's forces, with a negative curvature along its mode. DFT relaxations from its two sides gave the structures before and after it. Those could stop at 0.05 eV/Å, so either may be a shelf and no true minimum.", "top_above_the_reactants_eV": {"rev-vdW-DF2": 1.39, "r²SCAN+rVV10": 1.18, "optB88-vdW": 1.46, "RPBE": 2.19, "range": "1.01 eV, 65% of their mean size (0.28 eV without RPBE)"}, "top_above_the_free_molecule_eV": {"rev-vdW-DF2": -0.06, "r²SCAN+rVV10": -0.57, "optB88-vdW": -0.19, "RPBE": 2.64, "range": "3.21 eV, 371% of their mean size (0.51 eV without RPBE)", "signs": "differ, but only by RPBE's"}, "reaction_energy_eV": {"rev-vdW-DF2": -0.13, "r²SCAN+rVV10": -0.39, "optB88-vdW": -0.01, "RPBE": 0.38, "range": "0.77 eV, 338% of their mean size (0.38 eV without RPBE)", "signs": "differ, but only by RPBE's"}, "rates": {"about": "By transition-state theory, at kT/h over the highest in free energy of the top and the two sides, with no tunnelling, diffusion or count of equivalent paths. Where two fragments meet, a constant is per site, and is to be multiplied by both coverages. The adsorbate's atoms vibrate harmonically on a rigid slab, with imaginary modes and those under 50 cm⁻¹ raised to that, which understates the entropy of what is loosely bound.", "°C": [200, 300, 400], "forward": {"rev-vdW-DF2_zero_point_change_to_the_top_eV": -0.04, "rev-vdW-DF2_prefactor_over_the_top_at_300_°C_per_s": "2.6e+11", "log10_rate_constant_per_s": {"rev-vdW-DF2": [-3.0, -0.5, 1.3], "r²SCAN+rVV10": [-0.8, 1.3, 2.8], "optB88-vdW": [-3.8, -1.1, 0.7], "RPBE": [-11.5, -7.5, -4.7], "range": [10.7, 8.8, 7.5], "range_without_RPBE": [3.0, 2.4, 2.1]}}, "backward": {"rev-vdW-DF2_zero_point_change_to_the_top_eV": -0.02, "rev-vdW-DF2_prefactor_over_the_top_at_300_°C_per_s": "1.8e+11", "log10_rate_constant_per_s": {"rev-vdW-DF2": [-4.7, -1.9, 0.0], "r²SCAN+rVV10": [-5.3, -2.4, -0.4], "optB88-vdW": [-4.2, -1.5, 0.3], "RPBE": [-7.7, -4.4, -2.1], "range": [3.5, 2.9, 2.4], "range_without_RPBE": [1.1, 0.9, 0.7]}}, "from_the_gas": {"about": "Of an ideal gas that is trapped at every collision, and then either leaves or takes this step, on 15 sites a nm².", "collisions_per_site_and_s_at_10_Pa": [6100.0, 5500.0, 5100.0], "log10_chance_per_collision": {"rev-vdW-DF2": [-7.3, -7.3, -7.4], "r²SCAN+rVV10": [-1.9, -2.9, -3.6], "optB88-vdW": [-5.9, -6.2, -6.4], "RPBE": [-36.1, -31.2, -27.6], "range": [34.2, 28.3, 24.0], "range_without_RPBE": [5.4, 4.4, 3.8]}}}, "in_rev-vdW-DF2": {"apart": {"Si(CH3)3(OCH(CH2N(CH3)2)(CH3))*": "N to 1 Ni", "dmap*": "O to 3 Ni; N to 1 Ni", "Si(CH3)3*": "Si to 3 Ni"}, "along_the_path": {"before": {"eV_against_the_top_on_the_structures_mesh": -1.14, "parting_O19–Si20_Å": 1.67, "bonded": "N to 1 Ni"}, "top": {"eV_against_the_top_on_the_structures_mesh": 0.0, "parting_O19–Si20_Å": 2.02, "bonded": "N to 1 Ni; O to 1 Ni; Si to 1 Ni"}, "after": {"eV_against_the_top_on_the_structures_mesh": -1.56, "parting_O19–Si20_Å": 5.83, "bonded": "N to 1 Ni; O to 3 Ni; Si to 1 Ni"}}, "at_the_top": {"bonds_to_the_slab_Å": {"N10–Ni(s)": [2.12], "O19–Ni(s)": [1.95], "Si20–Ni(s)": [2.44]}, "own_bonds_Å": {"C1–C5": 1.53, "C5–C7": 1.53, "C7–N10": 1.49, "N10–C11": 1.48, "N10–C15": 1.49, "C5–O19": 1.43, "O19–Si20": 2.02, "Si20–C21": 1.98, "Si20–C25": 1.91, "Si20–C29": 1.91}, "bader_charge_e": -0.17, "bader_charges_e": {"C1": 0.0, "C5": 0.5, "C7": 0.28, "N10": -0.92, "C11": 0.29, "C15": 0.28, "O19": -1.16, "Si20": 2.41, "C21": -0.6, "C25": -0.67, "C29": -0.66}, "work_function_eV": {"clean": 5.34, "with_it": 4.18}, "d_band_centre_of_the_bonded_atoms_when_clean_eV": -1.46, "moment_of_the_cell_μB": {"clean": 64.57, "with_it": 63.78}, "largest_move_of_a_slab_atom_Å": 0.24, "wavenumbers_cm-1": "72i 48 69 75 82 99 124 130 157 169 172 186 206 214 231 245 247 254 278 313 325 335 341 357 377 396 437 475 499 520 574 592 612 655 660 736 787 798 803 818 828 880 909 977 1000 1015 1062 1073 1110 1134 1149 1158 1210 1227 1235 1265 1285 1330 1334 1340 1356 1374 1395 1397 1400 1402 1405 1410 1412 1421 1423 1427 1433 1437 1451 2706 2818 2839 2854 2865 2876 2883 2892 2915 2921 2935 2935 2966 2971 2980 2989 2993 3006 3046 3076 3077", "structure_Å": "C1 0.00 0.00 3.26; H2 -1.02 0.23 3.57; H3 0.45 -0.67 4.01; H4 -0.04 -0.56 2.30; C5 0.85 1.26 3.09; H6 0.81 1.84 4.03; C7 2.29 0.78 2.88; H8 2.30 -0.11 2.21; H9 2.63 0.42 3.87; N10 3.32 1.71 2.34; C11 3.24 3.05 2.95; H12 4.11 3.64 2.63; H13 2.33 3.55 2.63; H14 3.25 2.97 4.06; C15 4.64 1.13 2.72; H16 4.73 1.12 3.82; H17 4.72 0.10 2.34; H18 5.45 1.74 2.29; O19 0.37 2.14 2.06; Si20 -0.90 3.65 2.48; C21 -2.08 5.24 2.43; H22 -3.08 5.03 1.99; H23 -2.26 5.52 3.48; H24 -1.63 6.16 1.97; C25 -2.17 2.50 3.31; H26 -1.78 2.12 4.27; H27 -2.44 1.64 2.68; H28 -3.09 3.06 3.51; C29 0.27 4.45 3.76; H30 0.84 5.27 3.30; H31 0.98 3.79 4.28; H32 -0.37 4.91 4.53; Ni(s) 3.14 1.84 0.23; Ni(s) 0.61 1.85 0.15; Ni(s) -0.62 3.99 0.08"}}, "notes": ["Si(CH3)3(OCH(CH2N(CH3)2)(CH3))* is taken as it lands from the gas, with no full bond from its Si to the slab. A form with one may be much lower, and may be the one in which it lands on another face.", "Whatever has over nine atoms other than H is in a wider cell than the rest. Each energy is taken against its own cell's clean slab.", "In RPBE the reactant lies above the free molecule at this structure, so that method's rates here mean little."], "run_times": ["a search for a fragment's poses with the learned potential PET-MAD (132 atoms): 1,345 s on 16 vCPUs (AMD EPYC).", "a search for a step's saddles with the learned potential PET-MAD (132 atoms): 8,174 s on 16 vCPUs (AMD EPYC).", "rev-vdW-DF2 search for a saddle and its ends in our DFT code, with the learned potential PET-MAD choosing the steps, 3 runs (132 atoms): 2,618 to 31,203 s each on 16 vCPUs (AMD EPYC, Intel Xeon).", "rev-vdW-DF2 relaxation of a slab in our DFT code (100 atoms): 535 s on 16 vCPUs (Intel Xeon).", "rev-vdW-DF2 single point on a slab in our DFT code, with a search for lower electronic states, 3 runs (100 to 132 atoms): 286 to 577 s each on 16 vCPUs (AMD EPYC, Intel Xeon).", "r²SCAN+rVV10 single point on a slab in our DFT code, with a search for lower electronic states, 2 runs (100 to 132 atoms): 732 to 793 s each on 16 vCPUs (Intel Xeon).", "optB88-vdW single point on a slab in our DFT code, with a search for lower electronic states, 2 runs (100 to 132 atoms): 440 to 526 s each on 16 vCPUs (AMD EPYC, Intel Xeon).", "RPBE single point on a slab in our DFT code, with a search for lower electronic states, 2 runs (100 to 132 atoms): 382 to 389 s each on 16 vCPUs (Intel Xeon).", "searches for saddles and their ends with a learned potential, and not DFT (132 atoms): 40 s on one shared H100.", "rev-vdW-DF2 relaxation of a held top in our DFT code, with the learned potential PET-MAD choosing the steps (132 atoms): 329 s on 16 vCPUs (AMD EPYC).", "rev-vdW-DF2 force constants of an adsorbate by finite differences in our DFT code, 6 runs (132 atoms): 1,289 to 4,387 s each on 16 vCPUs (AMD EPYC, Intel Xeon)."]}